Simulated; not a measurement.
{"series": "on α-cristobalite SiO₂(101) with 4.9 single silanols per nm²: first VL₄ binds at O–H and loses L as HL; and in this step H₂O replaces the grafted group's L with OH, releasing HL", "what_changes": "the ligand L", "about": "These values are gathered from the members' own records, and the series may have further members that aren't given here. A pair of members is compared in the methods that have both. The methods disagree on it if two put it in opposite orders, each by more than any stated margin, and it's otherwise too close to tell if one is within that margin. Signs are counted likewise. A percentage is null where the mean size is within the margin. Agreement between methods doesn't show that they're right.", "quantities": [{"quantity": "the barrier from the lowest earlier minimum on the surface to the saddle, in eV", "methods_and_checks": ["Plane-wave PAW DFT on slabs in the DFT code, with no zero-point terms. A learned potential proposed the structures, r²SCAN+rVV10 converged them, and any other method is a single point on those. This sort of step missed our check against measurements. Against 4 measured apparent activation energies, of silanes with silica's OH and of water with Al–CH₃, with zero-point terms added, r²SCAN+rVV10 was off by 0.27 eV on average (31% of their mean size), and too low in 2. On the same structures the error was 0.26 eV (30%) in HSE06-D3(BJ), 0.28 eV (33%) in rev-vdW-DF2, 0.48 eV (56%) in RPBE. Of 5 differences over 0.3 eV between those cases, r²SCAN+rVV10 had the right sign in 3, and was off by 0.45 eV (55%) on average. One reference was measured in supercritical CO₂, and one is our slope through two measured rates. No barrier of a metal precursor, or on a nitride, was checked. As a rough test of energies, one molecule's ligand exchanges in r²SCAN+rVV10 released this share of a whole cycle's measured heat, which includes the film's condensation: 72% for Al₂O₃. RPBE has no dispersion term, so can put a state that dispersion binds, as it does a large adsorbed molecule, far too high. The methods' agreement is therefore also counted without it. A value “on a cluster” is a hybrid's on the slab, corrected to the named method on a cluster that is cut from it, and so isn't independent of that hybrid's."], "members": [{"member": "Cl", "r²SCAN+rVV10": 0.78, "CCSD(T) on a cluster": 0.88, "HSE06-D3(BJ)": 0.79, "rev-vdW-DF2": 0.67, "RPBE": 0.64, "ωB97M-V on a cluster": 0.88}, {"member": "NEtMe", "note": "No saddle was found, and the barrier is unknown."}, {"member": "NMe₂", "note": "Its own record lists a doubt. Its path was built on a form of the surface that lies above the prepared one, by 0.25 eV in r²SCAN+rVV10.", "r²SCAN+rVV10": 0.28, "CCSD(T) on a cluster": 0.33, "HSE06-D3(BJ)": 0.37, "rev-vdW-DF2": 0.33, "RPBE": 0.46, "ωB97M-V": 0.34}], "agreement": {"margin": 0.03, "all methods but CCSD(T) on a cluster and RPBE and ωB97M-V on a cluster": {"on_each_member's_sign": {"agree": 2, "disagree": 0}, "on_each_pair's_order": {"agree": 1, "disagree": 0}}, "all methods": {"on_each_member's_sign": {"agree": 2, "disagree": 0}, "on_each_pair's_order": {"agree": 1, "disagree": 0}}, "HSE06-D3(BJ) against r²SCAN+rVV10": {"on_each_member's_sign": {"agree": 2, "disagree": 0}, "on_each_pair's_order": {"agree": 1, "disagree": 0}, "mean_difference": 0.05, "mean_absolute_difference_as_percent_of_the_mean_size": 9.4, "mean_absolute_difference_in_changes_between_members_as_percent_of_their_mean_size": 16.0}, "rev-vdW-DF2 against r²SCAN+rVV10": {"on_each_member's_sign": {"agree": 2, "disagree": 0}, "on_each_pair's_order": {"agree": 1, "disagree": 0}, "mean_difference": -0.03, "mean_absolute_difference_as_percent_of_the_mean_size": 15.1, "mean_absolute_difference_in_changes_between_members_as_percent_of_their_mean_size": 32.0}, "CCSD(T) on a cluster against r²SCAN+rVV10": {"on_each_member's_sign": {"agree": 2, "disagree": 0}, "on_each_pair's_order": {"agree": 1, "disagree": 0}, "mean_difference": 0.075, "mean_absolute_difference_as_percent_of_the_mean_size": 14.2, "mean_absolute_difference_in_changes_between_members_as_percent_of_their_mean_size": 10.0}, "RPBE against r²SCAN+rVV10": {"on_each_member's_sign": {"agree": 2, "disagree": 0}, "on_each_pair's_order": {"agree": 1, "disagree": 0}, "mean_difference": 0.02, "mean_absolute_difference_as_percent_of_the_mean_size": 30.2, "mean_absolute_difference_in_changes_between_members_as_percent_of_their_mean_size": 64.0}}}, {"quantity": "the largest rise on the whole way from the reactants to the products, any desorption included, in eV", "methods_and_checks": ["Plane-wave PAW DFT on slabs in the DFT code, with no zero-point terms. A learned potential proposed the structures, r²SCAN+rVV10 converged them, and any other method is a single point on those. This sort of step missed our check against measurements. Against 4 measured apparent activation energies, of silanes with silica's OH and of water with Al–CH₃, with zero-point terms added, r²SCAN+rVV10 was off by 0.27 eV on average (31% of their mean size), and too low in 2. On the same structures the error was 0.26 eV (30%) in HSE06-D3(BJ), 0.28 eV (33%) in rev-vdW-DF2, 0.48 eV (56%) in RPBE. Of 5 differences over 0.3 eV between those cases, r²SCAN+rVV10 had the right sign in 3, and was off by 0.45 eV (55%) on average. One reference was measured in supercritical CO₂, and one is our slope through two measured rates. No barrier of a metal precursor, or on a nitride, was checked. As a rough test of energies, one molecule's ligand exchanges in r²SCAN+rVV10 released this share of a whole cycle's measured heat, which includes the film's condensation: 72% for Al₂O₃. RPBE has no dispersion term, so can put a state that dispersion binds, as it does a large adsorbed molecule, far too high. The methods' agreement is therefore also counted without it. A value “on a cluster” is a hybrid's on the slab, corrected to the named method on a cluster that is cut from it, and so isn't independent of that hybrid's."], "members": [{"member": "Cl", "r²SCAN+rVV10": 1.18, "CCSD(T) on a cluster": 1.13, "HSE06-D3(BJ)": 1.13, "rev-vdW-DF2": 1.0, "RPBE": 0.64, "ωB97M-V on a cluster": 1.14}, {"member": "NEtMe", "note": "No saddle was found, and the barrier is unknown."}, {"member": "NMe₂", "note": "Its own record lists a doubt. Its path was built on a form of the surface that lies above the prepared one, by 0.25 eV in r²SCAN+rVV10.", "r²SCAN+rVV10": 0.73, "CCSD(T) on a cluster": 0.8, "HSE06-D3(BJ)": 0.61, "rev-vdW-DF2": 0.63, "RPBE": 0.46, "ωB97M-V": 0.64}], "agreement": {"margin": 0.03, "all methods but CCSD(T) on a cluster and RPBE and ωB97M-V on a cluster": {"on_each_member's_sign": {"agree": 2, "disagree": 0}, "on_each_pair's_order": {"agree": 1, "disagree": 0}}, "all methods": {"on_each_member's_sign": {"agree": 2, "disagree": 0}, "on_each_pair's_order": {"agree": 1, "disagree": 0}}, "HSE06-D3(BJ) against r²SCAN+rVV10": {"on_each_member's_sign": {"agree": 2, "disagree": 0}, "on_each_pair's_order": {"agree": 1, "disagree": 0}, "mean_difference": -0.085, "mean_absolute_difference_as_percent_of_the_mean_size": 8.9, "mean_absolute_difference_in_changes_between_members_as_percent_of_their_mean_size": 15.6}, "rev-vdW-DF2 against r²SCAN+rVV10": {"on_each_member's_sign": {"agree": 2, "disagree": 0}, "on_each_pair's_order": {"agree": 1, "disagree": 0}, "mean_difference": -0.14, "mean_absolute_difference_as_percent_of_the_mean_size": 14.7, "mean_absolute_difference_in_changes_between_members_as_percent_of_their_mean_size": 17.8}, "CCSD(T) on a cluster against r²SCAN+rVV10": {"on_each_member's_sign": {"agree": 2, "disagree": 0}, "on_each_pair's_order": {"agree": 1, "disagree": 0}, "mean_difference": 0.01, "mean_absolute_difference_as_percent_of_the_mean_size": 6.3, "mean_absolute_difference_in_changes_between_members_as_percent_of_their_mean_size": 26.7}, "RPBE against r²SCAN+rVV10": {"on_each_member's_sign": {"agree": 2, "disagree": 0}, "on_each_pair's_order": {"agree": 1, "disagree": 0}, "mean_difference": -0.405, "mean_absolute_difference_as_percent_of_the_mean_size": 42.4, "mean_absolute_difference_in_changes_between_members_as_percent_of_their_mean_size": 60.0}}}, {"quantity": "the saddle's energy from the gas, in eV", "methods_and_checks": ["Plane-wave PAW DFT on slabs in the DFT code, with no zero-point terms. A learned potential proposed the structures, r²SCAN+rVV10 converged them, and any other method is a single point on those. This sort of step missed our check against measurements. Against 4 measured apparent activation energies, of silanes with silica's OH and of water with Al–CH₃, with zero-point terms added, r²SCAN+rVV10 was off by 0.27 eV on average (31% of their mean size), and too low in 2. On the same structures the error was 0.26 eV (30%) in HSE06-D3(BJ), 0.28 eV (33%) in rev-vdW-DF2, 0.48 eV (56%) in RPBE. Of 5 differences over 0.3 eV between those cases, r²SCAN+rVV10 had the right sign in 3, and was off by 0.45 eV (55%) on average. One reference was measured in supercritical CO₂, and one is our slope through two measured rates. No barrier of a metal precursor, or on a nitride, was checked. As a rough test of energies, one molecule's ligand exchanges in r²SCAN+rVV10 released this share of a whole cycle's measured heat, which includes the film's condensation: 72% for Al₂O₃. RPBE has no dispersion term, so can put a state that dispersion binds, as it does a large adsorbed molecule, far too high. The methods' agreement is therefore also counted without it. A value “on a cluster” is a hybrid's on the slab, corrected to the named method on a cluster that is cut from it, and so isn't independent of that hybrid's."], "members": [{"member": "Cl", "r²SCAN+rVV10": -0.29, "CCSD(T) on a cluster": -0.13, "HSE06-D3(BJ)": -0.25, "rev-vdW-DF2": -0.29, "RPBE": -0.01, "ωB97M-V on a cluster": -0.15}, {"member": "NEtMe", "note": "No saddle was found, and the barrier is unknown."}, {"member": "NMe₂", "note": "Its own record lists a doubt. Its path was built on a form of the surface that lies above the prepared one, by 0.25 eV in r²SCAN+rVV10.", "r²SCAN+rVV10": -0.35, "CCSD(T) on a cluster": -0.21, "HSE06-D3(BJ)": -0.16, "rev-vdW-DF2": -0.19, "RPBE": 0.39, "ωB97M-V": -0.18}], "agreement": {"margin": 0.03, "all methods but CCSD(T) on a cluster and RPBE and ωB97M-V on a cluster": {"on_each_member's_sign": {"agree": 2, "disagree": 0}, "on_each_pair's_order": {"agree": 0, "disagree": 1}}, "all methods": {"on_each_member's_sign": {"agree": 0, "disagree": 1, "too_close_to_tell": 1}, "on_each_pair's_order": {"agree": 0, "disagree": 1}}, "HSE06-D3(BJ) against r²SCAN+rVV10": {"on_each_member's_sign": {"agree": 2, "disagree": 0}, "on_each_pair's_order": {"agree": 0, "disagree": 1}, "mean_difference": 0.115, "mean_absolute_difference_as_percent_of_the_mean_size": 35.9, "mean_absolute_difference_in_changes_between_members_as_percent_of_their_mean_size": 250.0}, "rev-vdW-DF2 against r²SCAN+rVV10": {"on_each_member's_sign": {"agree": 2, "disagree": 0}, "on_each_pair's_order": {"agree": 0, "disagree": 1}, "mean_difference": 0.08, "mean_absolute_difference_as_percent_of_the_mean_size": 25.0, "mean_absolute_difference_in_changes_between_members_as_percent_of_their_mean_size": 266.7}, "CCSD(T) on a cluster against r²SCAN+rVV10": {"on_each_member's_sign": {"agree": 2, "disagree": 0}, "on_each_pair's_order": {"agree": 1, "disagree": 0}, "mean_difference": 0.15, "mean_absolute_difference_as_percent_of_the_mean_size": 46.9, "mean_absolute_difference_in_changes_between_members_as_percent_of_their_mean_size": 33.3}, "RPBE against r²SCAN+rVV10": {"on_each_member's_sign": {"agree": 0, "disagree": 1, "too_close_to_tell": 1}, "on_each_pair's_order": {"agree": 0, "disagree": 1}, "mean_difference": 0.51, "mean_absolute_difference_as_percent_of_the_mean_size": 159.4, "mean_absolute_difference_in_changes_between_members_as_percent_of_their_mean_size": 766.7}}}, {"quantity": "the adsorption energy, in eV", "methods_and_checks": ["Plane-wave PAW DFT on slabs in the DFT code, with no zero-point terms. A learned potential proposed the structures, r²SCAN+rVV10 converged them, and any other method is a single point on those. This sort of step missed our check against measurements. Against 4 measured apparent activation energies, of silanes with silica's OH and of water with Al–CH₃, with zero-point terms added, r²SCAN+rVV10 was off by 0.27 eV on average (31% of their mean size), and too low in 2. On the same structures the error was 0.26 eV (30%) in HSE06-D3(BJ), 0.28 eV (33%) in rev-vdW-DF2, 0.48 eV (56%) in RPBE. Of 5 differences over 0.3 eV between those cases, r²SCAN+rVV10 had the right sign in 3, and was off by 0.45 eV (55%) on average. One reference was measured in supercritical CO₂, and one is our slope through two measured rates. No barrier of a metal precursor, or on a nitride, was checked. As a rough test of energies, one molecule's ligand exchanges in r²SCAN+rVV10 released this share of a whole cycle's measured heat, which includes the film's condensation: 72% for Al₂O₃. RPBE has no dispersion term, so can put a state that dispersion binds, as it does a large adsorbed molecule, far too high. The methods' agreement is therefore also counted without it. A value “on a cluster” is a hybrid's on the slab, corrected to the named method on a cluster that is cut from it, and so isn't independent of that hybrid's."], "members": [{"member": "Cl", "note": "In its adsorbed state a bond of the surface's own has already changed.", "r²SCAN+rVV10": -1.06, "CCSD(T) on a cluster": -1.01, "HSE06-D3(BJ)": -1.04, "rev-vdW-DF2": -0.96, "RPBE": -0.65, "ωB97M-V on a cluster": -1.03}, {"member": "NEtMe", "note": "Its own record lists a doubt.", "r²SCAN+rVV10": -0.68, "CCSD(T) on a cluster": -0.59, "HSE06-D3(BJ)": -0.65, "rev-vdW-DF2": -0.59, "RPBE": -0.22, "ωB97M-V": -0.59}, {"member": "NMe₂", "note": "Its own record lists a doubt. Its path was built on a form of the surface that lies above the prepared one, by 0.25 eV in r²SCAN+rVV10.", "r²SCAN+rVV10": -0.62, "CCSD(T) on a cluster": -0.54, "HSE06-D3(BJ)": -0.53, "rev-vdW-DF2": -0.52, "RPBE": -0.08, "ωB97M-V": -0.53}], "agreement": {"margin": 0.03, "all methods but CCSD(T) on a cluster and RPBE and ωB97M-V on a cluster": {"on_each_member's_sign": {"agree": 3, "disagree": 0}, "on_each_pair's_order": {"agree": 3, "disagree": 0}}, "all methods": {"on_each_member's_sign": {"agree": 3, "disagree": 0}, "on_each_pair's_order": {"agree": 3, "disagree": 0}}, "HSE06-D3(BJ) against r²SCAN+rVV10": {"on_each_member's_sign": {"agree": 3, "disagree": 0}, "on_each_pair's_order": {"agree": 3, "disagree": 0}, "mean_difference": 0.0467, "mean_absolute_difference_as_percent_of_the_mean_size": 5.9, "mean_absolute_difference_in_changes_between_members_as_percent_of_their_mean_size": 15.9}, "rev-vdW-DF2 against r²SCAN+rVV10": {"on_each_member's_sign": {"agree": 3, "disagree": 0}, "on_each_pair's_order": {"agree": 3, "disagree": 0}, "mean_difference": 0.0967, "mean_absolute_difference_as_percent_of_the_mean_size": 12.3, "mean_absolute_difference_in_changes_between_members_as_percent_of_their_mean_size": 2.3}, "ωB97M-V against r²SCAN+rVV10": {"on_each_member's_sign": {"agree": 2, "disagree": 0}, "on_each_pair's_order": {"agree": 1, "disagree": 0}, "mean_difference": 0.09, "mean_absolute_difference_as_percent_of_the_mean_size": 13.8, "mean_absolute_difference_in_changes_between_members_as_percent_of_their_mean_size": 0.0}, "CCSD(T) on a cluster against r²SCAN+rVV10": {"on_each_member's_sign": {"agree": 3, "disagree": 0}, "on_each_pair's_order": {"agree": 3, "disagree": 0}, "mean_difference": 0.0733, "mean_absolute_difference_as_percent_of_the_mean_size": 9.3, "mean_absolute_difference_in_changes_between_members_as_percent_of_their_mean_size": 9.1}, "RPBE against r²SCAN+rVV10": {"on_each_member's_sign": {"agree": 3, "disagree": 0}, "on_each_pair's_order": {"agree": 3, "disagree": 0}, "mean_difference": 0.47, "mean_absolute_difference_as_percent_of_the_mean_size": 59.7, "mean_absolute_difference_in_changes_between_members_as_percent_of_their_mean_size": 29.5}}}, {"quantity": "the reaction energy, in eV", "methods_and_checks": ["Plane-wave PAW DFT on slabs in the DFT code, with no zero-point terms. A learned potential proposed the structures, r²SCAN+rVV10 converged them, and any other method is a single point on those. This sort of step missed our check against measurements. Against 4 measured apparent activation energies, of silanes with silica's OH and of water with Al–CH₃, with zero-point terms added, r²SCAN+rVV10 was off by 0.27 eV on average (31% of their mean size), and too low in 2. On the same structures the error was 0.26 eV (30%) in HSE06-D3(BJ), 0.28 eV (33%) in rev-vdW-DF2, 0.48 eV (56%) in RPBE. Of 5 differences over 0.3 eV between those cases, r²SCAN+rVV10 had the right sign in 3, and was off by 0.45 eV (55%) on average. One reference was measured in supercritical CO₂, and one is our slope through two measured rates. No barrier of a metal precursor, or on a nitride, was checked. As a rough test of energies, one molecule's ligand exchanges in r²SCAN+rVV10 released this share of a whole cycle's measured heat, which includes the film's condensation: 72% for Al₂O₃. RPBE has no dispersion term, so can put a state that dispersion binds, as it does a large adsorbed molecule, far too high. The methods' agreement is therefore also counted without it. A value “on a cluster” is a hybrid's on the slab, corrected to the named method on a cluster that is cut from it, and so isn't independent of that hybrid's."], "members": [{"member": "Cl", "r²SCAN+rVV10": 0.01, "HSE06-D3(BJ)": -0.01, "rev-vdW-DF2": -0.04, "RPBE": -0.26}, {"member": "NEtMe", "note": "Its own record lists a doubt.", "r²SCAN+rVV10": -0.39, "HSE06-D3(BJ)": -0.39, "rev-vdW-DF2": -0.35, "RPBE": -0.95, "ωB97M-V": -0.39}, {"member": "NMe₂", "note": "Its own record lists a doubt. Its path was built on a form of the surface that lies above the prepared one, by 0.25 eV in r²SCAN+rVV10.", "r²SCAN+rVV10": -0.4, "HSE06-D3(BJ)": -0.39, "rev-vdW-DF2": -0.35, "RPBE": -0.78, "ωB97M-V": -0.41}], "agreement": {"margin": 0.03, "all methods but RPBE": {"on_each_member's_sign": {"agree": 2, "disagree": 0, "too_close_to_tell": 1}, "on_each_pair's_order": {"agree": 2, "disagree": 0, "too_close_to_tell": 1}}, "all methods": {"on_each_member's_sign": {"agree": 2, "disagree": 0, "too_close_to_tell": 1}, "on_each_pair's_order": {"agree": 2, "disagree": 0, "too_close_to_tell": 1}}, "HSE06-D3(BJ) against r²SCAN+rVV10": {"on_each_member's_sign": {"agree": 2, "disagree": 0, "too_close_to_tell": 1}, "on_each_pair's_order": {"agree": 2, "disagree": 0, "too_close_to_tell": 1}, "mean_difference": -0.00333, "mean_absolute_difference_as_percent_of_the_mean_size": 3.8, "mean_absolute_difference_in_changes_between_members_as_percent_of_their_mean_size": 7.3}, "rev-vdW-DF2 against r²SCAN+rVV10": {"on_each_member's_sign": {"agree": 2, "disagree": 0, "too_close_to_tell": 1}, "on_each_pair's_order": {"agree": 2, "disagree": 0, "too_close_to_tell": 1}, "mean_difference": 0.0133, "mean_absolute_difference_as_percent_of_the_mean_size": 17.5, "mean_absolute_difference_in_changes_between_members_as_percent_of_their_mean_size": 24.4}, "ωB97M-V against r²SCAN+rVV10": {"on_each_member's_sign": {"agree": 2, "disagree": 0}, "on_each_pair's_order": {"agree": 0, "disagree": 0, "too_close_to_tell": 1}, "mean_difference": -0.005, "mean_absolute_difference_as_percent_of_the_mean_size": 1.3, "mean_absolute_difference_in_changes_between_members_as_percent_of_their_mean_size": null}, "RPBE against r²SCAN+rVV10": {"on_each_member's_sign": {"agree": 2, "disagree": 0, "too_close_to_tell": 1}, "on_each_pair's_order": {"agree": 2, "disagree": 0, "too_close_to_tell": 1}, "mean_difference": -0.403, "mean_absolute_difference_as_percent_of_the_mean_size": 151.2, "mean_absolute_difference_in_changes_between_members_as_percent_of_their_mean_size": 70.7}}}]}